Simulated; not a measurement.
{"formula": "Ca2Au6Sb", "space_group": "P-3m1", "property": "relaxed structure and formation energy", "method": {"name": "r²SCAN", "program": "dft", "known_error": "On alloys and other crystals with few anions or none in our tests, it missed measured formation enthalpies by 0.05 eV per atom and volumes by 1.5% on average. Its competing phases and elements may have used any of our builds. Put on one zero, their energies agreed within 0.13 meV per atom in nine of ten, but about one magnetic run in fifty ended in another state."}, "notes": ["A learned potential took the relaxation's first steps, and DFT finished it. No distortion of lower symmetry was looked for, except any that an order of spins or orbitals brings, so the crystal may be unstable against one.", "The values with spin–orbit coupling rest on a further run, with no atom moved. All the others leave it out.", "The hull is built from a list of measured and predicted phases of these elements, in the same method. Most of those were relaxed by a learned potential and then loosely by DFT, which in a few left the potential's cell as it was.", "In our tests the cohesive energies of 22 transition metals missed by 0.4 eV per atom on average, and a compound carries its elements' errors in proportion.", "The states at the Fermi level are averaged over about 0.1 eV.", "The formation energy is relative to fcc Ca, fcc Au and rhombohedral Sb.", "Our list of phases has no other structure of this formula, so none was compared."], "structure": {"cell": {"a": 6.419, "c": 5.497}, "sites": [["Ca", "2d", "1/3", "2/3", 0.1693], ["Au", "6i", 0.1891, 0.8109, 0.6727], ["Sb", "1a", 0, 0, 0]], "relaxed_in": "r²SCAN", "before_relaxation": {"source": "a calculated one from the Alexandria database", "space_group": "P-3m1", "cell": {"a": 6.517, "c": 5.488}, "sites": [["Ca", "2d", "1/3", "2/3", 0.1725], ["Au", "6i", 0.1891, 0.8109, 0.6755], ["Sb", "1a", 0, 0, 0]]}}, "values": {"formation_energy_eV_per_atom": -0.56, "energy_above_hull_meV_per_atom": 43, "cohesive_energy_eV_per_atom": 3.59, "band_gap_eV": 0.0, "states_at_fermi_level_per_eV_per_atom": 0.32, "unenhanced_sommerfeld_coefficient_mJ_per_K2_per_mol_of_atoms": 0.75, "density_g_per_cm3": 11.71, "volume_Å3_per_atom": 21.79, "magnetic_order": "none", "formation_energy_with_spin_orbit_eV_per_atom": -0.557, "band_gap_with_spin_orbit_eV": 0.0, "states_at_fermi_level_with_spin_orbit_per_eV_per_atom": 0.32, "dimensions_of_bonding": 3, "is_polar": false, "nearest_neighbours_Å": {"Au–Sb": 2.77, "Ca–Au": 3.17}, "neighbours": {"Ca": "12 Au (3 at 3.17, 3 at 3.20 and 6 at 3.33 Å)", "Au": "1 Sb at 2.77 Å, 4 Au (2 at 2.78 and 2 at 2.83 Å) and 4 Ca (1 at 3.17, 1 at 3.20 and 2 at 3.33 Å)", "Sb": "6 Au at 2.77 Å [octahedron, angles 82 to 98°]"}, "shortest_distances_of_other_pairs_Å": {"Ca–Sb": 3.82}, "lowest_mixture_of_other_formulas": [{"formula": "CaAu6", "space_group": "C2/c", "share_of_atoms": 0.467, "formation_energy_eV_per_atom": -0.388, "structure_is_from": "OQMD"}, {"formula": "CaAuSb", "space_group": "P6_3mc", "share_of_atoms": 0.333, "formation_energy_eV_per_atom": -0.924, "structure_is_from": "OQMD"}, {"formula": "Ca2Au7", "space_group": "Cmcm", "share_of_atoms": 0.2, "formation_energy_eV_per_atom": -0.571, "structure_is_by_analogy": true}], "energy_above_that_mixture_meV_per_atom": 43}, "notes_on_the_results": {"notes": ["The relaxed crystal is itself among the listed phases, one from Alexandria.", "No lower state came from starting with parallel spins."]}, "run_times": {"relaxation_and_ground_state": ["The learned potential PET-MAD, first guess at the structure, which DFT may not use (9 atoms): 15 s on 4 vCPUs (Intel Xeon).", "r²SCAN single point, 4 runs (9 atoms): from 7 s (180 k-points, light settings) to 28 s (576 k-points) on 4 vCPUs (Intel Xeon), summing to 63 s.", "r²SCAN single point (9 atoms, 180 k-points, spin-polarised, light settings): 4 s on 16 vCPUs (AMD EPYC).", "r²SCAN relaxation (9 atoms, 243 k-points, 5 steps): 18 s on 4 vCPUs (Intel Xeon Gold 6455B).", "r²SCAN single point with band energies (9 atoms, 252 k-points, bands at 148 k-points): 47 s on 4 vCPUs (Intel Xeon Platinum 8375C).", "r²SCAN single point with density of states (9 atoms, 150 k-points, 1,200-point k-mesh for the density of states): 13 s on 4 vCPUs (AMD EPYC 9R45).", "r²SCAN+SOC single point with density of states (9 atoms, 150 k-points, 1,200-point k-mesh for the density of states): 4 s on one H100 GPU.", "Together these used 11 vCPU-minutes and 4 s of an H100."]}}